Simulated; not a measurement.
{"formula": "NaScBr3", "space_group": "P-1", "property": "band gap", "method": {"name": "HSE06, without phonons or spin–orbit coupling", "program": "dft", "known_error": "We have no test on such magnets, and in our tests on 44 magnetic insulators of 3d metals HSE06 missed the measured gap by 0.7 eV on average."}, "notes": ["Whether the gap is direct is judged in the zone of the magnetic cell, which is twice as large as the crystal's primitive cell and folds its bands.", "The remaining notes are on the crystal's structure and ground state.", "r²SCAN+rVV10 can choose the wrong magnetic order, or give one to a crystal that really has none."], "caution": "The crystal's structure or ground state is in some doubt; see the notes after the results.", "values": {"band_gap_eV": 1.15, "gap_type": "indirect, but nearly direct", "least_direct_gap_eV": 1.18, "sizes_of_the_largest_moments_within_atomic_spheres_μB": {"Sc": 0.61}}, "structure": {"cell": {"a": 7.306, "b": 7.813, "c": 9.622, "alpha": 91.26, "beta": 103.41, "gamma": 90.44}, "sites": [["Na", "2i", 0.2148, 0.1243, 0.4631], ["Na", "2i", 0.2185, 0.6245, 0.4577], ["Sc", "2i", 0.3745, 0.656, 0.8606], ["Sc", "2i", 0.3884, 0.1283, 0.8706], ["Br", "2i", 0.021, 0.6327, 0.6924], ["Br", "2i", 0.027, 0.1302, 0.693], ["Br", "2i", 0.2371, 0.8915, 0.0182], ["Br", "2i", 0.262, 0.3927, 0.0126], ["Br", "2i", 0.4567, 0.3808, 0.6754], ["Br", "2i", 0.4596, 0.8806, 0.6675]], "relaxed_in": "r²SCAN+rVV10", "starting_structure": "a calculated one from the Alexandria database"}, "ground_state": {"method": "r²SCAN+rVV10", "program": "dft", "energy_above_hull_meV_per_atom": 52, "band_gap_eV": 0.68, "magnetic_order": "antiferromagnetic"}, "notes_on_the_results": {"notes": ["The remaining notes are on the crystal's structure and ground state.", "The crystal's relaxation began in space group P2_1/m with 10 atoms in the primitive cell, and didn't keep that symmetry.", "The pattern of the opposed spins is in doubt, since the order that was lowest in rougher runs seems to lack a change of structure by which the ground state gained.", "Against the structure on which the magnetic orders were first compared, the lowest one's relaxation strains the crystal by up to 2.3% and shifts atoms by up to 0.25 Å."]}, "run_times": {"this_property": ["HSE06 single point with band energies (40 atoms, 6 k-points, bands at 8 k-points, spin-polarised): 5.4 min on 32 vCPUs (Intel Xeon)."]}}